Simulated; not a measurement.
{"formula": "Rb5AgO2(CO3)", "space_group": "Pmm2", "property": "refractive index and optical absorption", "method": {"name": "r²SCAN+rVV10 by independent particles, moved to HSE06's gap, without excitons, local fields, phonons or spin–orbit coupling", "program": "dft", "known_error": "In our tests on 54 crystals with direct gaps over 1.2 eV, it missed the refractive index measured below the gap by 3% on average, while Abbe numbers were about a quarter too high, and absorption near the edge was often only half the measured."}, "notes": ["Local fields, which are strong in a molecule or a molecular ion, would lower the index most along its bonds, and can halve the birefringence, though they hardly changed a carbonate's.", "The onsets share the error of HSE06's gap. In our tests on 80 compounds of Cu or Ag, HSE06 missed the measured gap by 0.35 eV on average, and was usually too narrow.", "The remaining notes are on the crystal's structure and ground state.", "r²SCAN+rVV10 puts Cu's and Ag's filled d levels too high, so such a compound's gap is typically 0.8 to 1.5 eV too narrow, and can close."], "structure": {"cell": {"a": 5.388, "b": 9.552, "c": 5.568}, "sites": [["Rb", "1a", 0, 0, 0], ["Rb", "2g", 0, 0.2572, 0.4647], ["Rb", "2h", 0.5, 0.263, 0.9493], ["Ag", "1b", 0, 0.5, 0.9648], ["C", "1c", 0.5, 0, 0.5051], ["O", "1c", 0.5, 0, 0.7375], ["O", "2g", 0, 0.2898, 0.9653], ["O", "2h", 0.5, 0.1178, 0.3896]], "relaxed_in": "r²SCAN+rVV10", "starting_structure": "a calculated one, made by putting other elements into a structure from the Materials Project or the Crystallography Open Database and relaxing it with the learned potential PET-OMat"}, "values": {"refractive_index_at_long_wavelengths": 1.65, "electronic_permittivity": 2.72, "refractive_index_at_589_nm": 1.7, "refractive_index_at_589_nm_by_polarisation": {"along a": 1.63, "along b": 1.77, "along c": 1.68}, "birefringence_at_long_wavelengths": 0.119, "birefringence_at_589_nm": 0.144, "abbe_number": null, "onset_of_direct_absorption_at_1_per_μm_eV": 3.14, "onset_above_band_gap_eV": 0.67, "onset_of_direct_absorption_at_10_per_μm_eV": 4.26, "direct_absorption_at_589_nm_per_μm": 0, "efficiency_of_an_ideal_solar_cell_0.5_μm_thick_by_direct_absorption_percent": 3.4}, "ground_state": {"method": "r²SCAN+rVV10", "program": "dft", "energy_above_hull_meV_per_atom": 57, "magnetic_order": "none"}, "notes_on_the_results": {"notes": ["Every transition is moved up by 1.08 eV, which makes the least direct gap 2.49 eV, as in HSE06. The band gap in HSE06 is 2.47 eV, and without phonons nothing is absorbed between the two.", "The transition across r²SCAN+rVV10's least direct gap, at Γ, is forbidden or nearly so: its Kane energy 2|p|²/m is under 0.01 eV. No transition at that point up to 3.0 eV higher has a mean Kane energy of 1 eV.", "Direct absorption that is under 1 per μm, but can still matter in a thick piece, begins at the least direct gap of 2.49 eV.", "Some polarisation reaches 1 per μm at 3.03 eV, and at 3.58 eV all of them do, a spread of 0.55 eV. By axis, it is first reached at 3.35 eV along a, 3.03 eV along b and 3.58 eV along c.", "Up to 9 eV, the mean ε₂, smoothed by 0.1 eV, has peaks of 2.0 at 4.6 eV, 1.5 at 6.4 eV, 1.7 at 7.3 eV and 2.7 at 8.7 eV.", "The mean index rises by 0.0427 from 656 to 486 nm, for an Abbe number of 16.3, which doesn't count, since the crystal absorbs at or near those wavelengths.", "Sunlight (AM1.5G) offers 6.6 mA/cm² above the band gap of 2.47 eV, of which a film 500 nm thick on a mirror, with no reflection at its front, absorbs 1.7. With only the radiative loss of a perfect absorber with that gap, a film's efficiency would be 3.4%."]}, "run_times": {"this_property": ["HSE06 single point with band energies (12 atoms, 75 k-points, bands at 7 k-points): 36 s on 16 vCPUs (AMD EPYC).", "r²SCAN+rVV10 single point with independent-particle optics (12 atoms, 72 k-points, 36-point k-mesh for the optics, 103 bands, k·p interpolation between the k-points): 54 s on 4 vCPUs (Intel Xeon).", "r²SCAN+rVV10 single point with independent-particle optics (12 atoms, 72 k-points, 1 k-point for the optics, 19 empty bands): 41 s on 4 vCPUs (Intel Xeon).", "Together these used 16 vCPU-minutes."]}}